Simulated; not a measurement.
{"material": "amorphous SiO₂/largely crystalline HfO₂ with an oxide layer of 50% Dy and 50% Y", "family": "dipole layers between amorphous silica and largely crystalline hafnia", "design": {"dopant": "Dy", "codopant": "Y", "share": 50}, "added_cations_1e14_per_cm2": {"Dy": 3.63, "Y": 3.63}, "method": "Learned potentials made this structure. NEP89 quenched the two films, and PET-MAD relaxed them, and then, with every mass set to 25 u, melted the middle of the stack at 5000 K, held it at 3200 K for 4.5 ps, cooled it to 1400 K in 9 ps and then to 100 K, and relaxed it. r²SCAN in our DFT code at 500 eV (PAW, Γ point, dipole correction) then relaxed it for up to 12 steps, towards 0.12 eV/Å. Atoms tagged 0 stayed where the potentials put them, and those tagged 2 moved as one body. The undoped stacks' and crystalline oxides' values were calculated beforehand in our DFT code, with the same PAW files. A threshold shift is the vacuum step of a blank, which is the same stack with a layer of HfO₂, less this stack's. The learned potential is poor for open 4f shells, so it melted Y in place of Dy, and only the DFT relaxation tells the two apart. There Dy is trivalent, with its 4f electrons held in the core, so their levels are left out of the gap.", "check_against_measurements": "This method missed its check: for six elements, differences between mean shifts were 0.32 V off, where 0.25 was allowed and predicting no change gives 0.44. That supports a large change's direction, and not its size. The other quantities are unchecked. Measured with Dy alone, in other stacks: about −0.25 V from a 1 nm cap, of which an unknown share reached the interface (Van Elshocht et al., Journal of Vacuum Science and Technology B 27, 209, 2009). Measured with Y alone, in other stacks: −0.14 V for 0.1 nm of its oxide, and −0.22 V for 0.7 nm (Zheng et al., IEEE Transactions on Electron Devices, 2022).", "limits": "There is no silicon channel, gate metal or fixed charge, and the layer was put at the interface by hand. The potentials have no explicit long-range electrostatics. PET-MAD's energies favour large dipoles more than r²SCAN's do, so it probably exaggerates differences between layers. The slab's free faces can set its gap. The melt's height is fixed by an assumed volume for each oxide, which the added thickness mostly repeats.", "note": "This is one small glass. Its step scatters from glass to glass by 0.6 to 1.2 V, depending on the layer, so only the mean of many is a prediction. A state's shares are as our DFT code divides it among the atoms, and another division would give other shares.", "caution": "Some of these results are doubtful; see the notes after them.", "zero_of_the_shifts": "The blank only adds HfO₂ to HfO₂, which should shift nothing, yet its vacuum step lies 0.26 ± 0.05 V from that of the stack with no layer, for an unknown cause. So the zero of these shifts is unsure by about that much, and those from the blank were mostly more negative than the measured ones.", "threshold_shift_of_all_cells_V": {"mean": -0.301, "standard_error": 0.07, "cells": 128, "mean_from_the_stack_with_no_layer": -0.036}, "r2SCAN": {"vacuum_step_hafnia_less_silica_eV": -0.671, "slab_gap_eV": 4.124, "highest_filled_state_shares": {"O": 0.95, "Si": 0.03, "Hf": 0.0, "Y": 0.0, "Dy": 0.01}, "lowest_empty_state_shares": {"O": 0.46, "Si": 0.0, "Hf": 0.53, "Y": 0.01, "Dy": 0.0}, "threshold_shift_V": 0.217, "largest_force_left_eV_per_angstrom": 0.612, "dopants": {"Dy": {"effective_coordination_number": 5.4, "oxygen_bond_angstrom": 2.271, "share_of_its_oxygens_on_Si": 0.42, "share_of_its_oxygens_on_Hf": 0.58}, "Y": {"effective_coordination_number": 5.26, "oxygen_bond_angstrom": 2.286, "share_of_its_oxygens_on_Si": 0.53, "share_of_its_oxygens_on_Hf": 0.47}}, "Si_O_Si_bridges": 41, "oxygens_on_one_Si": 14, "O_O_bonds": 0}, "structure_from_the_learned_potentials": {"cell_angstrom": [10.5, 10.5, 30.0], "elements": "O O Si Si Si O O O Si O O Si O O Si O Si O Si Si O O O O O Si O Si O O O O Si O Si Si O O Si O O O O Si O O O O O O Si O O Si O O O O O O Si O Si O Si Si O O O Si Si O O O O O O O Hf O O Hf O Hf O Hf Hf O Hf O Hf Hf O O Hf O O O Hf O O O O O O Hf O O Hf O O Hf O O Hf O Hf O Hf O Hf Hf Hf O Hf O Hf O O O Hf O O O O O O O O O Hf O O Hf O O Y O O Y O Dy Dy O Dy O O O O Dy Y O O Y", "tags": "11100011100110011011101000011110000000100010011110101111001111101011100022111121112122111221121122212221122111211111211112212211121212112211111211111111111111111111", "positions_angstrom": [[4.456, 7.886, 13.218], [9.687, 0.676, 10.93], [0.944, 6.404, 11.259], [5.177, 0.056, 7.171], [10.236, 8.836, 7.557], [8.065, 0.122, 8.87], [5.628, 3.975, 10.785], [3.532, 0.41, 10.475], [1.854, 9.895, 17.595], [1.141, 4.42, 7.95], [4.697, 5.555, 5.99], [5.848, 2.789, 11.912], [10.352, 2.148, 12.881], [2.021, 5.082, 5.586], [1.091, 3.98, 6.384], [10.062, 7.242, 11.488], [5.056, 9.373, 12.886], [6.965, 6.523, 7.134], [9.08, 10.0, 9.961], [4.611, 4.096, 9.549], [1.045, 6.327, 9.634], [5.476, 10.496, 8.734], [8.156, 6.812, 9.591], [4.266, 1.364, 6.772], [8.49, 2.088, 7.141], [3.159, 6.142, 6.116], [2.283, 10.496, 5.8], [5.122, 0.153, 10.317], [0.918, 5.0, 11.98], [1.512, 2.045, 10.669], [3.267, 4.978, 9.757], [9.384, 10.019, 6.761], [2.674, 8.983, 6.314], [4.204, 9.258, 6.892], [2.622, 1.268, 6.784], [8.585, 3.684, 6.798], [8.774, 4.814, 7.978], [2.877, 6.382, 7.703], [2.749, 1.59, 9.727], [6.706, 0.15, 6.565], [2.934, 7.616, 5.432], [1.292, 8.655, 7.146], [1.294, 10.474, 12.333], [8.154, 0.487, 7.292], [1.854, 2.555, 6.206], [8.286, 9.043, 11.013], [3.903, 2.648, 9.294], [7.946, 1.404, 17.351], [9.126, 5.109, 13.877], [9.471, 7.399, 7.364], [7.891, 6.099, 13.829], [7.084, 4.106, 6.207], [6.384, 9.905, 13.644], [0.548, 1.288, 11.735], [5.358, 9.366, 11.271], [3.793, 10.355, 13.357], [10.009, 3.853, 5.951], [5.543, 4.683, 8.354], [5.979, 1.34, 11.047], [7.64, 6.785, 12.328], [8.511, 7.379, 11.093], [2.215, 7.331, 11.73], [2.193, 10.098, 13.63], [2.164, 1.002, 8.344], [2.884, 7.368, 13.205], [2.068, 5.464, 8.767], [4.639, 2.943, 12.934], [7.272, 2.783, 12.65], [8.171, 7.251, 15.017], [8.352, 6.4, 7.996], [6.032, 5.204, 6.88], [10.206, 9.215, 9.138], [9.355, 3.273, 22.923], [1.849, 10.133, 22.304], [9.859, 1.747, 20.975], [9.675, 6.103, 17.813], [4.529, 1.389, 20.888], [2.06, 1.035, 17.358], [3.291, 8.534, 22.753], [1.943, 6.257, 18.447], [7.534, 4.587, 20.922], [0.444, 4.555, 17.279], [9.933, 8.617, 24.568], [5.754, 3.508, 21.272], [1.88, 1.538, 24.229], [3.06, 1.497, 22.566], [8.716, 8.931, 19.089], [4.996, 5.61, 21.643], [3.359, 1.689, 15.743], [4.109, 3.315, 22.719], [8.666, 1.354, 22.718], [0.586, 10.491, 20.569], [9.97, 0.255, 18.834], [6.79, 4.689, 23.464], [5.89, 10.49, 21.604], [8.454, 8.894, 17.201], [9.746, 6.967, 22.682], [7.192, 7.68, 24.494], [5.917, 6.553, 23.543], [10.451, 8.448, 20.126], [9.86, 10.108, 22.428], [1.484, 3.489, 22.43], [1.96, 8.585, 24.383], [6.824, 1.936, 22.075], [4.794, 6.758, 18.833], [0.606, 6.86, 24.143], [1.703, 6.749, 22.444], [1.94, 1.706, 20.635], [5.818, 7.18, 20.569], [7.191, 4.786, 17.753], [1.872, 4.964, 24.452], [3.417, 1.791, 19.073], [9.627, 3.472, 18.931], [6.728, 2.534, 19.515], [8.476, 1.684, 19.292], [3.07, 7.961, 20.819], [8.699, 5.177, 22.684], [3.851, 2.897, 17.398], [0.784, 3.592, 20.446], [4.627, 5.203, 16.597], [1.437, 6.878, 20.311], [3.003, 5.11, 22.744], [0.491, 3.322, 24.124], [1.783, 3.634, 18.646], [8.362, 8.476, 23.089], [9.875, 1.356, 24.411], [4.567, 8.942, 18.234], [10.177, 5.329, 20.684], [4.463, 3.695, 19.627], [7.359, 10.27, 23.087], [3.604, 5.045, 18.332], [9.896, 5.147, 24.464], [7.618, 7.186, 19.443], [5.376, 8.325, 22.306], [7.39, 6.961, 22.031], [4.656, 0.468, 18.266], [3.921, 6.7, 23.804], [4.287, 10.458, 22.991], [7.812, 10.384, 20.259], [0.522, 9.384, 16.862], [8.449, 5.241, 19.222], [5.592, 9.139, 20.019], [2.071, 9.936, 19.232], [0.667, 10.206, 24.017], [8.745, 0.373, 14.794], [1.988, 8.519, 14.01], [10.124, 0.971, 16.292], [6.456, 5.531, 14.44], [5.784, 8.581, 16.788], [6.47, 6.484, 16.498], [3.029, 8.979, 17.019], [6.108, 2.846, 17.415], [10.094, 7.506, 16.06], [5.394, 1.508, 15.719], [0.573, 4.195, 13.914], [1.81, 0.544, 14.876], [10.43, 3.096, 16.105], [0.792, 5.693, 15.744], [2.698, 3.275, 14.926], [4.386, 4.589, 14.303], [8.168, 0.925, 12.801], [2.843, 5.935, 13.873], [2.347, 5.042, 20.728], [6.908, 10.275, 15.822]]}, "structure_after_r2SCAN": {"cell_angstrom": [10.5, 10.5, 30.0], "elements": "O O Si Si Si O O O Si O O Si O O Si O Si O Si Si O O O O O Si O Si O O O O Si O Si Si O O Si O O O O Si O O O O O O Si O O Si O O O O O O Si O Si O Si Si O O O Si Si O O O O O O O Hf O O Hf O Hf O Hf Hf O Hf O Hf Hf O O Hf O O O Hf O O O O O O Hf O O Hf O O Hf O O Hf O Hf O Hf O Hf Hf Hf O Hf O Hf O O O Hf O O O O O O O O O Hf O O Hf O O Y O O Y O Dy Dy O Dy O O O O Dy Y O O Y", "tags": "11100011100110011011101000011110000000100010011110101111001111101011100022111121112122111221121122212221122111211111211112212211121212112211111211111111111111111111", "positions_angstrom": [[4.406, 7.581, 13.038], [9.662, 0.711, 10.967], [0.82, 6.41, 11.123], [5.177, 0.056, 7.171], [10.236, 8.836, 7.557], [8.065, 0.122, 8.87], [5.629, 3.878, 10.777], [3.493, 0.365, 10.45], [1.885, 9.715, 17.186], [1.141, 4.42, 7.95], [4.697, 5.555, 5.99], [5.894, 2.699, 11.903], [10.594, 2.078, 13.079], [2.021, 5.082, 5.586], [1.091, 3.98, 6.384], [10.024, 7.352, 11.407], [5.022, 9.064, 12.715], [6.965, 6.523, 7.134], [9.11, 10.044, 9.95], [4.605, 4.083, 9.548], [0.97, 6.353, 9.511], [5.476, 10.496, 8.734], [8.112, 6.842, 9.568], [4.266, 1.364, 6.772], [8.49, 2.088, 7.141], [3.159, 6.142, 6.116], [2.283, 10.496, 5.8], [5.065, 0.052, 10.294], [0.65, 4.992, 11.793], [1.496, 2.014, 10.701], [3.264, 4.988, 9.772], [9.384, 10.019, 6.761], [2.674, 8.983, 6.314], [4.204, 9.258, 6.892], [2.622, 1.268, 6.784], [8.585, 3.684, 6.798], [8.774, 4.814, 7.978], [2.877, 6.382, 7.703], [2.723, 1.577, 9.739], [6.706, 0.15, 6.565], [2.934, 7.616, 5.432], [1.292, 8.655, 7.146], [1.247, 10.337, 12.212], [8.154, 0.487, 7.292], [1.854, 2.555, 6.206], [8.244, 9.104, 10.983], [3.867, 2.646, 9.307], [8.234, 1.047, 17.032], [9.307, 5.636, 14.056], [9.471, 7.399, 7.364], [7.847, 6.281, 13.821], [7.084, 4.106, 6.207], [6.337, 9.537, 13.495], [0.55, 1.253, 11.795], [5.316, 9.171, 11.103], [3.807, 10.09, 13.108], [10.009, 3.853, 5.951], [5.543, 4.683, 8.354], [5.922, 1.195, 11.094], [7.61, 6.817, 12.269], [8.467, 7.435, 11.044], [2.161, 7.244, 11.559], [2.224, 9.919, 13.438], [2.164, 1.002, 8.344], [2.803, 7.179, 13.033], [2.068, 5.464, 8.767], [4.734, 2.845, 12.982], [7.35, 2.589, 12.557], [7.919, 7.484, 14.937], [8.352, 6.4, 7.996], [6.032, 5.204, 6.88], [10.206, 9.215, 9.138], [9.514, 2.9, 22.686], [2.009, 9.761, 22.067], [10.055, 1.379, 20.722], [9.755, 5.818, 17.61], [4.718, 1.08, 20.69], [2.218, 0.851, 17.137], [3.451, 8.161, 22.516], [2.059, 5.917, 18.252], [7.71, 4.187, 20.696], [0.648, 4.436, 17.092], [10.093, 8.244, 24.331], [5.925, 3.136, 21.083], [2.039, 1.166, 23.992], [3.22, 1.124, 22.329], [8.812, 8.519, 19.006], [5.156, 5.258, 21.441], [3.556, 1.51, 15.568], [4.268, 2.943, 22.482], [8.826, 0.982, 22.482], [0.77, 10.087, 20.314], [10.051, -0.271, 18.724], [6.95, 4.317, 23.227], [6.064, 10.137, 21.359], [8.557, 8.456, 17.133], [9.905, 6.594, 22.445], [7.352, 7.308, 24.257], [6.076, 6.181, 23.306], [10.564, 8.014, 19.992], [10.02, 9.736, 22.191], [1.644, 3.116, 22.193], [2.12, 8.212, 24.146], [6.988, 1.578, 21.869], [4.885, 6.404, 18.645], [0.766, 6.487, 23.906], [1.863, 6.376, 22.207], [2.125, 1.309, 20.359], [5.933, 6.836, 20.342], [7.278, 4.429, 17.52], [2.032, 4.592, 24.215], [3.64, 1.562, 18.886], [9.792, 3.101, 18.7], [6.933, 2.115, 19.217], [8.703, 1.282, 18.985], [3.194, 7.654, 20.551], [8.859, 4.804, 22.447], [4.182, 2.646, 17.208], [0.932, 3.204, 20.201], [4.617, 5.096, 16.39], [1.534, 6.504, 20.116], [3.163, 4.737, 22.507], [0.651, 2.949, 23.887], [1.972, 3.316, 18.413], [8.522, 8.104, 22.852], [10.035, 0.984, 24.174], [4.389, 8.653, 18.146], [10.342, 4.957, 20.431], [4.636, 3.394, 19.486], [7.519, 9.898, 22.85], [3.744, 4.702, 18.174], [10.056, 4.775, 24.227], [7.674, 6.74, 19.191], [5.536, 7.952, 22.069], [7.554, 6.604, 21.784], [4.7, 0.128, 18.133], [4.081, 6.328, 23.567], [4.447, 10.085, 22.754], [7.913, 10.026, 20.094], [0.532, 9.351, 16.388], [8.56, 4.815, 18.974], [5.683, 8.79, 19.791], [2.106, 9.457, 18.822], [0.827, 9.834, 23.78], [8.777, -0.011, 14.42], [1.971, 8.354, 13.845], [10.346, 0.976, 15.469], [6.553, 5.454, 14.375], [5.761, 8.323, 16.806], [6.467, 6.282, 16.57], [3.116, 8.857, 16.608], [6.422, 2.422, 17.099], [10.047, 7.311, 15.805], [5.546, 1.074, 15.524], [0.673, 4.311, 13.826], [1.96, 0.454, 14.634], [10.473, 3.115, 15.808], [1.004, 5.638, 15.639], [2.85, 3.176, 14.921], [4.392, 4.597, 14.217], [7.852, 0.533, 12.617], [2.673, 5.702, 13.601], [2.503, 4.678, 20.496], [7.094, 9.73, 15.689]]}, "notes_on_the_results": {"known_limit": "Where our DFT code holds a lanthanide's 4f shell in the core, it uses pslibrary's PAW files with an added f projector. That projector was set by agreement with VASP, so a repeat in VASP isn't wholly independent. "}, "run_times": ["melt and quench of 2 cells with the learned potential PET-MAD, 64 runs (164 atoms): 2,441 to 5,552 s each on 4 vCPUs (AMD EPYC, Intel Xeon).", "r²SCAN relaxation in our DFT code, 128 runs (164 atoms): 108 to 2,228 s each on 16 vCPUs (AMD EPYC, Intel Xeon).", "HSE06 single point in our DFT code, 4 runs (164 atoms): 458 to 1,429 s each on 16 vCPUs (AMD EPYC, Intel Xeon)."]}